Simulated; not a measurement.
{"material": "Fd-3m YNi₂(111) on Pmmn Ag₃Sn(100)", "family": "joints between two conductors", "design": {"substrate": "Ag3Sn", "film": "YNi2", "fit": 1}, "method": "One abrupt interface between two stoichiometric slabs in vacuum, at 0 K, with the film strained to the substrate. Indices are on the axes of each space group's standard setting. Each crystal was relaxed beforehand in r²SCAN+rVV10 in VASP. The learned potential PET-MAD ranked its faces and endings, and with D3 chose the arrangement, and but for magnetic metals and some other magnets set the film's thinning and inner displacements and each slab's far face, which DFT holds as they are. r²SCAN+rVV10 in our DFT code (PAW, 480 eV, dipole correction) relaxed up to 6 Å on each side of the interface, and the same atoms of each slab alone, for up to three pairs of endings. The values are those of the pair with the highest work of separation less the cost of its two cuts, which is the potential's less what the bare slabs gain in DFT.", "check_against_measurements": {"summary": "The works were compared with published values for 30 pairs. The 6 pairs of solid elements, whose values rest on estimated surface energies, were 0.27 J/m² off (root mean square), but the 24 of a metal on a carbide, nitride or boride, mostly measured as liquid drops and then raised by 28% (the median by which the solid metals' calculated surface energies exceed their liquids' measured surface tensions), were 1.3 J/m² too high on average, and their differences hardly beat predicting none (1.15 against 1.26 J/m²). The work functions of 41 faces, nearly all of elements, were 0.31 eV off, and 0.11 eV too low on average. Works between other compounds, and the distance, are unchecked. About a fifth of the library was added after this comparison: most of its magnets, ordered alloys and semimetals, every crystal of over 24 atoms, and those with Pr, Nd or a noble gas.", "properties": {"work of separation": {"bar": "missed, with an error in a change of 1.18 J/m², against a bar of 0.45 and 1.44 for predicting no change", "least_change_taken_as_resolved": "1.45 J/m²"}, "contact potential": {"bar": "missed, with an error in a change of 0.41 eV, against a bar of 0.30 and 0.82 for predicting no change", "least_change_taken_as_resolved": "0.45 eV"}}}, "warnings": ["Nothing tests how far the two crystals would react in time, or whether this interface could be grown. Other faces, endings or oxygen contents can give very different values."], "substrate": {"formula": "Ag3Sn", "space_group": "Pmmn", "lattice_lengths_A": [4.764, 6.022, 5.165], "face": "(100)", "cells_in_the_ending": 1, "outer_planes_before_relaxing": "Ag₃Sn, Ag₃Sn at 2.4 Å", "on_the_relaxed_bare_face": "each element's outermost atom lies at a depth of 0.0 Å for Sn and 0.2 Å for Ag", "bare_work_function_eV": 4.61}, "film": {"formula": "YNi2", "space_group": "Fd-3m", "lattice_lengths_A": [7.101, 7.101, 7.101], "face": "(111)", "cells_in_the_ending": 1, "outer_planes_before_relaxing": "Y, Ni at 0.5 Å, Y at 1.0 Å, Ni₃ at 2.6 Å", "on_the_relaxed_bare_face": "each element's outermost atom lies at a depth of 0.0 Å for Y and 0.7 Å for Ni", "note": "The lattice lengths are the unstrained crystal's, and the bare levels the strained film's.", "bare_work_function_eV": 3.38}, "fit": "4 cells of YNi₂(111) on 3 of Ag₃Sn(100), with [10-1] along [001], in 93.3 Å² and 132 atoms; the film is strained by +3.9% and +2.9% in the plane and −2.3% along its normal", "values": {"work_of_separation_J_per_m2": 2.3, "shortest_distance_across_A": 2.65, "contact_potential_eV": -1.23}, "standard_errors": {"work_of_separation_J_per_m2": 0.03, "contact_potential_eV": 0.15, "shortest_distance_across_A": 0.04}, "definitions": {"work_of_separation_J_per_m2": "The energy to part the interface into two relaxed slabs, with the film still strained.", "shortest_distance_across_A": "The shortest distance between an atom of the substrate and one of the film.", "contact_potential_eV": "The film's work function less the substrate's, on the bare faces that join.", "standard_errors": "Rough allowances for tied endings, a field in a slab, charge in r²SCAN's bands or a semimetal's gap on the k-mesh. They aren't statistical, and leave out the method's own error."}, "search": ["the learned potential PET-MAD, with D3's dispersion, relaxed 30 placings of 3 pairs of endings, and has a work of separation of 2.44 J/m² for this one", "Ag₃Sn ends, before relaxing and in one cell of its face, in Ag₃Sn, Ag₃Sn at 2.4 Å", "YNi₂ ends, before relaxing and in one cell of its face, in Y, Ni at 0.5 Å, Y at 1.0 Å, Ni₃ at 2.6 Å"], "other_endings": ["in the same DFT with YNi₂ ending in Ni, Y at 0.5 Å, Ni₃ at 2.0 Å, which ranks 0.08 J/m² behind: contact potential −0.93 eV and work of separation 2.36 J/m², with a bare work function of 3.68 eV for YNi₂ and Ni–Sn nearest across (its joined cell's furthest atom, of Sn, moved 0.34 Å)", "in the same DFT with YNi₂ ending in Y, Ni₃ at 1.5 Å, which ranks 0.13 J/m² behind: contact potential −1.74 eV and work of separation 2.29 J/m², with a bare work function of 2.86 eV for YNi₂ and Ni–Sn nearest across (its joined cell's furthest atom, of Sn, moved 2.71 Å; less sure, for a rearranged joined cell and a rearranged bare slab)", "another pair of endings ties with the first, in this ranking or in the potential's alone, so its values could have come first"], "bonding": "shortest distance across 2.65 Å (Ni–Sn, the film's atom first); contacts within 1.17 times their covalent radii and 0.7 Å of both atoms' shortest: Ni–Sn 3.2 per nm² at 2.65–2.82 Å, Ni–Ag 9.6 per nm² at 2.75–3.13 Å, Y–Ag 23.6 per nm² at 2.92–3.63 Å, Y–Sn 7.5 per nm² at 3.00–3.36 Å", "structure": {"cell_A": [[5.165, 0.0, 0.0], [0.0, 18.065, 0.0], [0.0, 0.0, 35.84]], "symbols": "Ag Ag Ag Sn Ag Ag Ag Sn Ag Ag Ag Sn Ag Ag Ag Sn Ag Ag Ag Sn Ag Ag Ag Sn Ag Ag Ag Sn Ag Ag Ag Sn Ag Ag Ag Sn Ag Ag Ag Sn Ag Ag Ag Sn Ag Ag Ag Sn Ag Ag Ag Sn Ag Ag Ag Sn Ag Ag Ag Sn Ni Ni Ni Y Ni Y Ni Ni Ni Y Ni Y Ni Ni Ni Y Ni Y Ni Ni Ni Y Ni Y Ni Ni Ni Y Ni Y Ni Ni Ni Y Ni Y Ni Ni Ni Y Ni Y Ni Ni Ni Y Ni Y Ni Ni Ni Y Ni Y Ni Ni Ni Y Ni Y Ni Ni Ni Y Ni Y Ni Ni Ni Y Ni Y", "substrate_atoms": 60, "positions_from_the_learned_potential_A": [[0.9, 3.01, 7.16], [3.45, 4.54, 7.17], [3.45, 1.49, 7.17], [0.9, 0.0, 6.92], [4.31, 0.0, 9.52], [1.71, 4.56, 9.51], [1.71, 1.46, 9.51], [4.27, 3.01, 9.53], [0.89, 3.01, 11.92], [3.42, 4.52, 11.92], [3.42, 1.51, 11.92], [0.87, 0.0, 11.92], [4.33, 0.02, 14.22], [1.72, 4.55, 14.25], [1.76, 1.53, 14.41], [4.27, 3.06, 14.23], [0.65, 3.04, 16.65], [3.26, 3.92, 16.81], [3.58, 1.25, 16.67], [0.83, 17.95, 16.74], [0.9, 9.03, 7.16], [3.45, 10.56, 7.17], [3.45, 7.51, 7.17], [0.9, 6.02, 6.92], [4.31, 6.02, 9.52], [1.71, 10.58, 9.51], [1.71, 7.48, 9.51], [4.27, 9.03, 9.53], [0.89, 9.03, 11.92], [3.42, 10.54, 11.92], [3.42, 7.53, 11.92], [0.87, 6.02, 11.92], [4.19, 6.09, 14.97], [1.65, 10.49, 14.92], [1.66, 7.52, 14.26], [4.21, 9.05, 14.24], [0.3, 8.4, 16.78], [3.95, 10.71, 16.79], [2.88, 8.2, 16.82], [1.37, 5.83, 16.77], [0.9, 15.05, 7.16], [3.45, 16.58, 7.17], [3.45, 13.53, 7.17], [0.9, 12.05, 6.92], [4.31, 12.04, 9.52], [1.71, 16.6, 9.51], [1.71, 13.51, 9.51], [4.27, 15.06, 9.53], [0.89, 15.05, 11.92], [3.42, 16.56, 11.92], [3.42, 13.55, 11.92], [0.87, 12.04, 11.92], [4.24, 11.99, 14.25], [1.76, 16.63, 14.22], [1.7, 13.48, 14.23], [4.28, 15.02, 14.31], [1.11, 15.23, 16.6], [3.5, 16.58, 16.61], [3.33, 13.52, 16.63], [0.77, 12.57, 16.84], [0.45, 3.83, 28.92], [3.01, 3.83, 28.92], [4.31, 1.54, 28.92], [1.73, 1.56, 27.96], [4.31, 3.06, 27.05], [1.73, 4.57, 26.63], [3.0, 2.29, 25.12], [0.46, 2.29, 25.12], [4.31, 4.58, 25.12], [1.73, 4.56, 23.6], [1.75, 1.55, 23.11], [4.31, 3.04, 22.72], [0.46, 0.78, 21.14], [3.11, 0.77, 21.14], [1.75, 3.12, 21.17], [4.41, 3.14, 19.64], [4.45, 0.03, 19.08], [1.86, 1.64, 18.95], [3.03, 17.37, 28.92], [0.43, 17.38, 28.92], [1.73, 15.09, 28.92], [4.31, 15.11, 27.96], [1.73, 16.61, 27.05], [4.31, 0.05, 26.63], [0.41, 15.84, 25.12], [3.04, 15.84, 25.12], [1.73, 0.07, 25.12], [4.34, 0.04, 23.61], [4.32, 15.09, 23.11], [1.76, 16.59, 22.68], [3.01, 14.31, 21.13], [0.5, 14.3, 21.15], [4.38, 16.62, 21.13], [1.84, 16.63, 19.56], [1.75, 13.55, 19.1], [4.42, 15.01, 18.91], [0.45, 12.86, 28.92], [3.01, 12.86, 28.92], [4.31, 10.58, 28.92], [1.73, 10.6, 27.96], [4.31, 12.09, 27.05], [1.73, 13.6, 26.63], [3.0, 11.32, 25.12], [0.46, 11.33, 25.12], [4.31, 13.62, 25.12], [1.72, 13.58, 23.6], [1.71, 10.58, 23.11], [4.3, 12.08, 22.7], [0.38, 9.81, 21.12], [2.97, 9.8, 21.12], [1.71, 12.06, 21.09], [4.24, 11.99, 19.64], [4.21, 9.05, 19.13], [1.65, 10.38, 18.67], [3.03, 8.34, 28.92], [0.43, 8.34, 28.92], [1.73, 6.06, 28.92], [4.31, 6.08, 27.96], [1.73, 7.58, 27.05], [4.31, 9.08, 26.63], [0.41, 6.81, 25.12], [3.04, 6.81, 25.12], [1.73, 9.1, 25.12], [4.29, 9.08, 23.59], [4.3, 6.06, 23.1], [1.71, 7.56, 22.73], [2.99, 5.32, 21.1], [0.4, 5.32, 21.1], [4.25, 7.57, 21.12], [1.59, 7.51, 19.7], [1.7, 4.58, 19.08], [4.14, 6.14, 18.65]], "relaxed_positions_A": [[0.9, 3.01, 7.16], [3.45, 4.54, 7.17], [3.45, 1.49, 7.17], [0.9, 0.0, 6.92], [4.31, 0.0, 9.52], [1.71, 4.56, 9.51], [1.71, 1.46, 9.51], [4.27, 3.01, 9.53], [0.89, 3.01, 11.92], [3.42, 4.52, 11.92], [3.42, 1.51, 11.92], [0.87, 0.0, 11.92], [4.32, 0.02, 14.23], [1.69, 4.55, 14.28], [1.72, 1.54, 14.46], [4.25, 3.04, 14.26], [0.6, 3.12, 16.72], [3.2, 3.9, 16.84], [3.61, 1.27, 16.69], [0.82, 17.91, 16.76], [0.9, 9.03, 7.16], [3.45, 10.56, 7.17], [3.45, 7.51, 7.17], [0.9, 6.02, 6.92], [4.31, 6.02, 9.52], [1.71, 10.58, 9.51], [1.71, 7.48, 9.51], [4.27, 9.03, 9.53], [0.89, 9.03, 11.92], [3.42, 10.54, 11.92], [3.42, 7.53, 11.92], [0.87, 6.02, 11.92], [4.18, 6.08, 15.0], [1.65, 10.5, 15.0], [1.64, 7.54, 14.28], [4.19, 9.06, 14.26], [0.31, 8.42, 16.8], [3.98, 10.73, 16.82], [2.89, 8.25, 16.81], [1.42, 5.88, 16.79], [0.9, 15.05, 7.16], [3.45, 16.58, 7.17], [3.45, 13.53, 7.17], [0.9, 12.05, 6.92], [4.31, 12.04, 9.52], [1.71, 16.6, 9.51], [1.71, 13.51, 9.51], [4.27, 15.06, 9.53], [0.89, 15.05, 11.92], [3.42, 16.56, 11.92], [3.42, 13.55, 11.92], [0.87, 12.04, 11.92], [4.24, 11.99, 14.26], [1.77, 16.63, 14.24], [1.7, 13.45, 14.26], [4.28, 15.03, 14.31], [1.11, 15.22, 16.59], [3.48, 16.6, 16.66], [3.35, 13.52, 16.65], [0.78, 12.59, 16.91], [0.46, 3.83, 28.96], [3.02, 3.83, 28.96], [4.32, 1.54, 28.96], [1.74, 1.56, 27.99], [4.32, 3.06, 27.08], [1.74, 4.57, 26.67], [3.01, 2.29, 25.16], [0.47, 2.29, 25.16], [4.32, 4.58, 25.16], [1.73, 4.57, 23.62], [1.76, 1.54, 23.17], [4.32, 3.02, 22.76], [0.47, 0.78, 21.18], [3.12, 0.77, 21.16], [1.75, 3.11, 21.2], [4.38, 3.17, 19.72], [4.45, 0.01, 19.12], [1.83, 1.65, 18.97], [3.04, 17.37, 28.96], [0.44, 17.38, 28.96], [1.74, 15.09, 28.96], [4.32, 15.11, 27.99], [1.74, 16.61, 27.08], [4.32, 0.05, 26.67], [0.42, 15.84, 25.16], [3.05, 15.84, 25.16], [1.74, 0.07, 25.16], [4.34, 0.03, 23.64], [4.33, 15.09, 23.17], [1.76, 16.58, 22.7], [3.05, 14.31, 21.16], [0.51, 14.29, 21.2], [4.39, 16.62, 21.17], [1.9, 16.64, 19.6], [1.79, 13.56, 19.15], [4.48, 15.01, 18.95], [0.46, 12.86, 28.96], [3.02, 12.86, 28.96], [4.32, 10.58, 28.96], [1.74, 10.59, 27.99], [4.32, 12.09, 27.08], [1.74, 13.6, 26.67], [3.01, 11.32, 25.16], [0.47, 11.33, 25.16], [4.32, 13.61, 25.16], [1.74, 13.59, 23.63], [1.71, 10.58, 23.16], [4.31, 12.08, 22.74], [0.4, 9.8, 21.15], [2.97, 9.79, 21.15], [1.72, 12.05, 21.13], [4.24, 11.98, 19.69], [4.21, 9.04, 19.17], [1.65, 10.36, 18.71], [3.04, 8.34, 28.96], [0.44, 8.34, 28.96], [1.74, 6.06, 28.96], [4.32, 6.08, 27.99], [1.74, 7.58, 27.08], [4.32, 9.08, 26.67], [0.42, 6.81, 25.16], [3.05, 6.81, 25.16], [1.74, 9.1, 25.16], [4.3, 9.09, 23.61], [4.3, 6.06, 23.16], [1.72, 7.57, 22.77], [2.99, 5.32, 21.14], [0.4, 5.31, 21.14], [4.25, 7.55, 21.15], [1.58, 7.47, 19.75], [1.69, 4.56, 19.1], [4.14, 6.15, 18.63]], "largest_force_eV_per_A": 0.02}, "run_times": ["structure search with the learned potential PET-MAD and D3 (132 atoms): 341 s on 16 vCPUs (AMD EPYC).", "r²SCAN+rVV10 relaxation of a slab in our DFT code, 7 runs (60 to 132 atoms): 88 to 964 s each on 16 vCPUs (AMD EPYC, Intel Xeon).", "r²SCAN+rVV10 single point of a slab in our DFT code, 7 runs (60 to 132 atoms): 70 to 396 s each on 16 vCPUs (AMD EPYC, Intel Xeon)."]}